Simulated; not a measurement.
{"material": "amorphous Pb₄₅Nb₂₇Hf₂₀Bi₈ oxide", "nominal_atomic_percent": {"Bi": 3.02, "Hf": 7.56, "Nb": 10.21, "O": 62.19, "Pb": 17.01}, "how_its_cells_were_made": "The learned potential PET-MAD-S 1.6 cooled 6 melts of about 100 atoms (starting temperature 3800 to 4500 K) at 84 to 99 K/ps, with its pressure corrected to DFT's, to 45% of their starting temperature, and then to 300 K in a few ps. VASP, in r²SCAN+rVV10 without spin, then relaxed each glass's atoms and volume at 0 K. Springs kept the hot anions from pairing. So fast a quench leaves more disorder than a real glass has, and the composition may really crystallise or unmix.", "cell": "Number 5 of 6. One cell's values scatter about the glass's.", "atoms_in_the_cell": {"Bi": 3, "Hf": 7, "Nb": 11, "O": 63, "Pb": 17}, "structure": {"method": "A learned potential's quench, last relaxed in r²SCAN+rVV10 by our DFT code.", "cubic_cell_side_angstrom": 11.736, "positions_angstrom": {"Bi": [[3.32, 7.19, 4.41], [0.55, 8.62, 1.8], [1.1, 10.33, 4.78]], "Hf": [[1.89, 8.57, 7.83], [10.53, 9.05, 8.22], [9.11, 3.46, 0.75], [6.52, 5.33, 11.52], [3.61, 6.69, 0.97], [4.7, 10.07, 6.04], [4.06, 9.77, 2.03]], "Nb": [[7.92, 7.54, 9.6], [4.19, 0.71, 4.03], [9.74, 0.47, 10.59], [10.06, 0.22, 2.54], [10.85, 0.86, 7.52], [9.19, 6.35, 1.38], [3.71, 5.77, 9.68], [0.0, 5.54, 6.97], [3.07, 1.85, 1.14], [3.14, 4.5, 6.86], [6.87, 8.07, 6.56]], "O": [[4.41, 5.75, 7.75], [4.76, 10.46, 3.96], [5.9, 1.33, 3.82], [10.76, 5.22, 5.33], [7.81, 7.06, 11.71], [7.09, 9.13, 10.19], [4.19, 0.31, 5.96], [10.66, 7.06, 7.34], [10.75, 1.56, 3.75], [9.32, 1.21, 8.87], [2.15, 0.33, 4.17], [2.57, 4.44, 8.86], [2.49, 10.4, 8.69], [1.63, 3.0, 1.23], [5.43, 9.78, 7.85], [5.15, 5.36, 1.21], [10.24, 2.34, 11.12], [8.4, 8.78, 7.85], [1.49, 6.82, 1.15], [7.65, 5.62, 9.65], [3.15, 5.67, 2.78], [8.86, 1.94, 2.01], [10.58, 7.43, 0.7], [3.87, 5.25, 5.23], [8.77, 7.38, 2.82], [5.19, 8.02, 5.57], [7.79, 6.86, 5.63], [9.74, 7.68, 9.74], [6.98, 9.93, 5.81], [2.57, 1.14, 11.22], [10.57, 0.03, 0.72], [6.49, 7.17, 8.18], [3.78, 0.14, 1.99], [0.81, 0.67, 6.51], [10.03, 10.95, 7.17], [7.4, 3.3, 11.27], [0.26, 7.43, 3.51], [5.29, 4.41, 9.93], [0.25, 9.22, 6.86], [4.58, 7.88, 2.7], [5.04, 6.84, 10.89], [6.02, 10.04, 1.39], [10.26, 2.28, 6.52], [9.9, 4.97, 11.27], [2.25, 9.43, 3.07], [3.31, 8.75, 0.5], [11.36, 4.63, 8.55], [3.1, 7.55, 9.21], [8.04, 0.11, 11.13], [0.23, 0.96, 9.17], [4.04, 2.97, 6.87], [3.47, 2.38, 3.25], [10.3, 10.53, 9.84], [4.65, 2.66, 0.63], [11.12, 10.57, 3.21], [1.62, 6.62, 6.98], [8.37, 11.15, 2.77], [10.11, 4.78, 2.13], [1.33, 4.07, 6.37], [7.75, 4.92, 1.38], [2.82, 5.4, 11.28], [0.48, 8.64, 9.36], [2.85, 9.34, 6.13]], "Pb": [[9.45, 3.32, 4.58], [1.05, 2.23, 4.65], [2.67, 0.84, 7.86], [1.01, 2.97, 10.53], [9.33, 3.85, 9.3], [7.53, 10.95, 7.93], [6.77, 0.84, 1.74], [10.15, 7.54, 4.86], [6.39, 4.82, 7.8], [0.85, 5.16, 2.67], [4.62, 9.2, 10.07], [6.97, 9.13, 3.43], [1.11, 10.69, 10.47], [4.97, 4.25, 3.24], [5.65, 2.23, 10.41], [8.1, 9.63, 0.4], [11.69, 6.48, 10.63]]}}, "density": {"method": "The volume that VASP's r²SCAN+rVV10 gave after the learned potential's quench.", "known_error": "It was 4% from the measured density (root mean square) in 45 oxide glasses and dense films.", "g_per_cm3": 7.63}, "thermal_conductivity": {"method": "Calculated by the harmonic theory of Allen and Feldman, in r²SCAN+rVV10 without spin, by our plane-wave PAW DFT code. That relaxed the cell's atoms again at its volume, to 0.003 eV/Å, and found its force constants by perturbation theory, at 500 eV and Γ. They were interpolated to 4×4×4 wavevectors, with the long-ranged forces of the Born charges. A mode's diffusivity sums its couplings to the others by the heat flux, and we gave that sum's delta function a Gaussian's standard deviation of 0.85 meV, which is four spacings of the lower half of the modes. The modes have Bose–Einstein statistics, and the structure is frozen at every temperature. Anharmonicity, the long free paths of sound waves, any electrons' heat and a film's interfaces are left out.", "known_error": "It usually reads low, and it failed its check on films. For about 55 bulk oxide glasses at room temperature, it gave a median 0.8 of the measured value, and 0.65 to 1.1 for eight in ten. About a quarter of those were measured as diffusivities, which we multiplied by our own heat capacities. For 19 oxide and nitride films the median was 0.8 too, but that range was 0.5 to 1.6, and it predicted the changes between one laboratory's films no better than assuming none. In–Zn and In–Ga–Zn oxides read 0.45 to 0.75, and no oxide of Hf or Zr could be checked. Other temperatures are nearly unchecked, and the cold values can be much lower still, as Si₃N₄'s was at 100 K.", "cautions": ["Some of these results are doubtful; see the notes after them."], "at_300_k_w_per_m_k": 0.55, "along_x_y_and_z_at_300_k_w_per_m_k": [0.552, 0.509, 0.59], "by_temperature_w_per_m_k": {"100 K": 0.292, "150 K": 0.389, "200 K": 0.462, "250 K": 0.514, "300 K": 0.55, "400 K": 0.596, "500 K": 0.621, "600 K": 0.636}, "notes_on_the_results": {"cautions": ["In this cell, some interpolated modes away from Γ are imaginary, and are left out."]}}, "dielectric_response": {"method": "Perturbation theory in r²SCAN+rVV10 by our DFT code, on a shifted 2×2×2 mesh, with the ions' part from the harmonic modes at Γ. One soft mode can dominate that part in a cell.", "known_error": "These weren't themselves checked against measurements. In 356 oxide cells both constants were a median 2% above those of a method in VASP, whose static constant erred by about 25% against measured oxides. That one was 1.6 to 1.8 times too high for five of nine films with much La or Zr, and only 0.4 to 0.6 of the four highest measured constants, those of Nb₂O₅, SrTa₂O₆, LaLuO₃ and a bismuth borate.", "electronic_dielectric_constant": 4.91, "static_dielectric_constant": 40.3, "mean_born_charges_e": {"Bi": 4.31, "Hf": 5.07, "Nb": 5.61, "O": -2.62, "Pb": 3.22}}, "run_times": ["r²SCAN+rVV10 relaxation, perturbation theory with a field and Allen–Feldman sums in our DFT code (101 atoms): 929 s on 16 vCPUs (AMD EPYC)."]}